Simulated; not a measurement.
{"formula": "La2BiO2", "space_group": "I4/mmm", "property": "core-level binding energy in X-ray photoemission", "of": {"line": "La 3d5/2"}, "method": {"name": "HSE06 without the valence electrons' spin–orbit coupling, with a core electron lifted to the Fermi level on one atom in a supercell of 45 atoms, and the valence electrons relaxed (ΔSCF)", "program": "dft", "known_error": "In our tests without moments, this calculation in HSE06 put 15 measured lines of elements past Ti too low by 0.4 to 2.8 eV, so only differences between one element's crystals should be set against measurements."}, "notes": ["A real line of La is often split, since a hole can change the filling of the f shell or couple to it, and this gives only one energy for it.", "The energies are the calculation's own, with no measured line to set their scale. In the supercell, the DFT code's search for a lower state of the electrons was off. Satellites, vibrations and surfaces are left out."], "values": {"binding_energy_from_the_fermi_level_eV": 826.67, "counted_from": "the Fermi level"}, "structure": {"cell": {"a": 4.077, "c": 14.239}, "sites": [["La", "4e", 0, 0, 0.3353], ["Bi", "2a", 0, 0, 0], ["O", "4d", 0, 0.5, 0.25]], "relaxed_in": "r²SCAN", "starting_structure": "a calculated one from the Materials Project"}, "ground_state": {"method": "r²SCAN", "program": "dft", "energy_above_hull_meV_per_atom": 0, "magnetic_order": "none"}, "notes_on_the_results": {"notes": ["The same calculation in plain r²SCAN gives 829.37 eV. Part of that difference is the core's own, and alike in all of the element's crystals.", "The energies include −0.10 eV, by which a finer search of the k-points moves their zero in the ground state's own functional."]}, "run_times": {"this_property": ["HSE06 single point (5 atoms, 243 k-points): 37 s on 16 vCPUs (AMD EPYC).", "HSE06 ΔSCF core-level binding energy from a ground state and a spin-polarised core-hole run (45 atoms, 3×3×3 k-mesh): 54 min on 32 vCPUs (Intel Xeon).", "r²SCAN single point (5 atoms, 243 k-points): 6 s on 4 vCPUs (AMD EPYC).", "r²SCAN ΔSCF core-level binding energy from a ground state and a spin-polarised core-hole run (45 atoms, 3×3×3 k-mesh): 4.5 min on 16 vCPUs (AMD EPYC).", "Together these used 30 vCPU-hours."]}}